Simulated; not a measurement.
{"formula": "GeNb(PO4)3", "space_group": "R3c", "property": "electric field gradients and quadrupole couplings", "method": {"name": "r²SCAN", "program": "dft", "known_error": "In our tests on 74 crystals, 83 quadrupole couplings of various elements lay typically 10% from the measured ones, and within 25% four times in five, though small ones can be far off."}, "notes": ["The gradients are for atoms at rest. Vzz is the tensor's principal value of largest size. A coupling is the size of eQVzz/h, for the isotope's tabulated quadrupole moment Q (Stone, IAEA, INDC(NDS)-0833, 2021). A site's number counts its element's sites in the structure's order.", "The remaining notes are on the crystal's structure and ground state.", "In a wide-gap oxide of Ti, V, Nb, Ta, Mo or W, the gap in r²SCAN is typically 0 to 15% below the measured edge of absorption, by our tests."], "structure": {"cell": {"a": 8.474, "c": 21.699}, "sites": [["Ge", "6a", 0, 0, -0.0007], ["Nb", "6a", 0, 0, 0.2169], ["P", "18b", 0.0231, 0.2924, 0.104], ["O", "18b", 0.0166, 0.2045, 0.7625], ["O", "18b", 0.0523, 0.2049, 0.0472], ["O", "18b", 0.1606, 0.4732, 0.828], ["O", "18b", 0.193, 0.4747, 0.1131]], "relaxed_in": "r²SCAN", "starting_structure": "a calculated one from the Materials Project"}, "values": {"sites": {"Ge": {"Vzz_1e21_V_per_m2": -0.147, "asymmetry": 0.0, "isotope": "73Ge", "quadrupole_coupling_size_MHz": 0.697, "highest_NQR_line_MHz": 0.116}, "Nb": {"Vzz_1e21_V_per_m2": 4.62, "asymmetry": 0.0, "Vzz_axis": "along c", "isotope": "93Nb", "quadrupole_coupling_size_MHz": 35.8, "highest_NQR_line_MHz": 5.96}, "P": {"Vzz_1e21_V_per_m2": -1.78, "asymmetry": 0.33}, "O1": {"Vzz_1e21_V_per_m2": 9.33, "asymmetry": 0.08, "isotope": "17O", "quadrupole_coupling_size_MHz": 5.77, "highest_NQR_line_MHz": 1.73}, "O2": {"Vzz_1e21_V_per_m2": 13.3, "asymmetry": 0.12, "isotope": "17O", "quadrupole_coupling_size_MHz": 8.22, "highest_NQR_line_MHz": 2.46}, "O3": {"Vzz_1e21_V_per_m2": 9.64, "asymmetry": 0.07, "isotope": "17O", "quadrupole_coupling_size_MHz": 5.97, "highest_NQR_line_MHz": 1.79}, "O4": {"Vzz_1e21_V_per_m2": 13.0, "asymmetry": 0.17, "isotope": "17O", "quadrupole_coupling_size_MHz": 8.06, "highest_NQR_line_MHz": 2.4}}}, "ground_state": {"method": "r²SCAN", "program": "dft", "energy_above_hull_meV_per_atom": 1, "magnetic_order": "none"}, "notes_on_the_results": {"notes": ["By Löwdin's projections, Nb's d orbitals hold 2.89 electrons, and dxy + dx²−y² − (dxz + dyz)/2 − dz² is +0.03, with z along the axis of Vzz. These counts move charge from anions to cations, so they compare only between sites with like neighbours, and to about 0.03 electron. A positive imbalance makes Vzz more positive, but uneven p orbitals, which aren't counted, often outweigh it."]}, "run_times": {"this_property": ["r²SCAN single point with electric field gradients (34 atoms, 108 k-points): 14 s on 16 vCPUs (AMD EPYC).", "r²SCAN single point (34 atoms, 108 k-points): 18 s on 16 vCPUs (AMD EPYC).", "Together these used 8.5 vCPU-minutes."]}}